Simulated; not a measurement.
{"formula": "VMoTeSe3", "space_group": "P3m1", "property": "relaxed structure and formation energy", "method": {"name": "r²SCAN+rVV10", "program": "dft", "known_error": "On layered crystals in our tests, it missed measured formation enthalpies by 0.08 eV per atom and volumes by 1.9% on average. Its competing phases and elements may have used any of our builds. Put on one zero, their energies agreed within 0.13 meV per atom in nine of ten, but about one magnetic run in fifty ended in another state."}, "notes": ["A learned potential took the relaxation's first steps, and DFT finished it. No distortion of lower symmetry was looked for, except any that an order of spins or orbitals brings, so the crystal may be unstable against one.", "The values with spin–orbit coupling rest on a further run, with no atom moved and the spins started along c. All the others leave it out.", "The hull is built from a list of measured and predicted phases of these elements, in the same method. Most of those were relaxed by a learned potential and then loosely by DFT, which in a few left the potential's cell as it was.", "In our tests the cohesive energies of 22 transition metals missed by 0.4 eV per atom on average, and a compound carries its elements' errors in proportion.", "The states at the Fermi level are averaged over about 0.1 eV.", "A label such as Se1 counts that element's sites, in the structure's order.", "The formation energy is relative to bcc V, bcc Mo, trigonal Te and trigonal Se.", "Our list of phases has no other structure of this formula, so none was compared.", "Without a U, r²SCAN+rVV10 can turn an insulating sulfide or selenide with moments into a metal, as r²SCAN did GaV₄S₈ in our tests, though most such metals had no gap in HSE06 either.", "r²SCAN+rVV10 can give a metal moments that are too large, or that the real one lacks, and can choose the wrong order."], "caution": "Some of these results are doubtful; see the notes after them.", "values": {"formation_energy_eV_per_atom": -0.674, "energy_above_hull_meV_per_atom": 79, "cohesive_energy_eV_per_atom": 4.27, "band_gap_eV": 0.0, "states_at_fermi_level_per_eV_per_atom": 0.12, "unenhanced_sommerfeld_coefficient_mJ_per_K2_per_mol_of_atoms": 0.29, "density_g_per_cm3": 6.5, "volume_Å3_per_atom": 21.78, "magnetic_order": "ferromagnetic", "kind_of_order_is_decided_in_this_method": false, "net_moment_μB_per_formula_unit": 1.01, "formation_energy_with_spin_orbit_eV_per_atom": -0.671, "band_gap_with_spin_orbit_eV": 0.0, "states_at_fermi_level_with_spin_orbit_per_eV_per_atom": 0.12, "dimensions_of_bonding": 2, "is_polar": true, "nearest_neighbours_Å": {"V–Se": 2.5, "Mo–Se": 2.53, "Mo–Te": 2.71}, "neighbours": {"V": "6 Se (3 at 2.50 and 3 at 2.51 Å) [VSe₆ trigonal prism]", "Mo": "3 Se at 2.53 Å and 3 Te at 2.71 Å [MoSe₃Te₃ trigonal prism]", "Te": "3 Mo at 2.71 Å", "Se1": "3 Mo at 2.53 Å", "Se2": "3 V at 2.51 Å", "Se3": "3 V at 2.50 Å"}, "shortest_distances_of_other_pairs_Å": {"V–V": 3.39, "Mo–Mo": 3.39}, "lowest_mixture_of_other_formulas": [{"formula": "MoSe2", "space_group": "R3m", "share_of_atoms": 0.5, "formation_energy_eV_per_atom": -0.754, "structure_is_from": "the Materials Project"}, {"formula": "V3Se4", "space_group": "C2/m", "share_of_atoms": 0.292, "formation_energy_eV_per_atom": -1.055, "structure_is_from": "the Materials Project"}, {"formula": "VTe2", "space_group": "Pa-3", "share_of_atoms": 0.125, "formation_energy_eV_per_atom": -0.547, "structure_is_by_analogy": true}, {"formula": "Te", "share_of_atoms": 0.083}], "energy_above_that_mixture_meV_per_atom": 79}, "structure": {"cell": {"a": 3.387, "c": 13.152}, "sites": [["V", "1a", 0, 0, 0], ["Mo", "1b", "1/3", "2/3", 0.518], ["Te", "1a", 0, 0, 0.3758], ["Se", "1a", 0, 0, 0.6403], ["Se", "1b", "1/3", "2/3", 0.1194], ["Se", "1b", "1/3", "2/3", 0.8811]], "relaxed_in": "r²SCAN+rVV10", "before_relaxation": {"source": "a calculated one, made by putting other elements into a structure from the Materials Project or the Crystallography Open Database and relaxing it with the learned potential PET-OMat", "space_group": "P3m1", "cell": {"a": 3.395, "c": 14.96}, "sites": [["V", "1a", 0, 0, 0], ["Mo", "1b", "1/3", "2/3", 0.4922], ["Te", "1a", 0, 0, 0.3662], ["Se", "1a", 0, 0, 0.601], ["Se", "1b", "1/3", "2/3", 0.1062], ["Se", "1b", "1/3", "2/3", 0.8939]]}}, "notes_on_the_results": {"notes": ["The crystal's relaxation moved far from the starting structure.", "Through its 6 Se, V shares edges with 6 V. Through its 3 Te and 3 Se, Mo shares edges with 6 Mo.", "The strongest bonds, judged by their lengths, form layers, and the shortest contact between those is Se–Se at 3.72 Å.", "The magnetic order is undecided, since the lowest states are too close to rank with confidence.", "The V ions lie on a symmetry axis and, by a rough count from the net moment, may have their d level partly filled, and no run started from a Jahn–Teller distortion that alternates from ion to ion. So r²SCAN+rVV10 could have missed a gap that needs such a distortion, or an order of the orbitals or charges.", "It has no gap, as the valence and conduction bands overlap, by at least 0.27 eV.", "With spin–orbit coupling it has no gap, as the valence and conduction bands, of both spins together, overlap by at least 0.28 eV. Without it there is none, as they overlap by at least 0.27 eV. The two overlaps come from different k-points, so a change in them needn't all be the coupling's."]}, "run_times": {"relaxation_and_ground_state": ["r²SCAN+rVV10 single point, 7 runs (6 atoms): from 11 s (324 k-points, light settings) to 23 s (432 k-points, spin-polarised, light settings) on 4 vCPUs (AMD EPYC), summing to 2.0 min.", "r²SCAN+rVV10 single point, 8 runs (spin-polarised, light settings): from 8 s (12 atoms, 144 k-points) to 48 s (24 atoms, 72 k-points) on 16 vCPUs (AMD EPYC), summing to 3.4 min.", "r²SCAN+rVV10 relaxation, 4 runs (spin-polarised): from 19 s (6 atoms, 363 k-points, 7 steps) to 37 s (12 atoms, 450 k-points, 5 steps) on 16 vCPUs (AMD EPYC), summing to 99 s.", "r²SCAN+rVV10 single point with band energies, 4 runs (6 atoms, 900 k-points, spin-polarised): from 14 s (bands at 8 k-points) to 44 s (bands at 681 k-points) on 16 vCPUs (AMD EPYC), summing to 1.7 min.", "r²SCAN+rVV10 single point with density of states (6 atoms, 225 k-points, 1,800-point k-mesh for the density of states, spin-polarised): 20 s on 16 vCPUs (AMD EPYC).", "r²SCAN+rVV10+SOC single point with density of states (6 atoms, 225 k-points, 1,800-point k-mesh for the density of states): 35 s on 16 vCPUs (AMD EPYC).", "r²SCAN+rVV10+SOC single point with band energies (6 atoms, 225 k-points, bands at 13 k-points): 12 s on 16 vCPUs (AMD EPYC).", "Together these used 2.2 vCPU-hours."]}}